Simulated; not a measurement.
{"material": "amorphous Y₀.₉Hf₀.₁O₁.₅₅ on GaN", "family": "amorphous insulators on GaN and silicon carbide", "design": {"channel": "GaN", "host": "Y", "guest": "Hf", "share": 0.1, "nitrogen": 0}, "what": "one cell of amorphous Y₀.₉Hf₀.₁O₁.₅₅", "formula": "Hf4Y36O62", "method": "Quenched from the melt with the learned potential PET-MAD, which also gave the vibrations, and relaxed with its cell in r²SCAN (our DFT code). The gap with vibrations is from one snapshot, so its difference from the gap at rest is noisy. A gap is at Γ. It passes over one filled level for every 20 anions, and up to as many empty ones that are spread over fewer than ten atoms. The optical permittivity is from r²SCAN in VASP.", "check_against_measurements": {"summary": "Barriers for holes were compared with 18 photoemission values from three groups, mostly of simple oxides on GaN. A change of insulator within one group's values was 0.63 eV off, against 1.03 eV for predicting no change, but among the metal oxides alone it was hardly better than predicting no change. Barriers for electrons failed the same check (1.6 eV off, no better than no change), and oxynitrides, the interface's own dipole and the other properties are unchecked.", "properties": {"barrier for holes": {"bar": "missed, with an error in a change of 0.63 eV, where 0.5 was allowed and predicting no change gives 1.03", "least_change_taken_as_resolved": "0.65 eV"}}, "failed": {"barrier for electrons": "an error in a change of 1.63 eV, against a bar of 0.50 and 1.60 for predicting no change"}}, "known_limit": "Against 12 measured cases on GaN and SiC, ten of this method's conduction edges were within about 0.8 eV, as often high as low. MgO's was about 3 eV too low, and that of an oxide of Al and Ti 1.5 eV too high. So a change in the barrier for electrons between insulators was no better than predicting none.", "caveats": ["By our own rule, a cell is partly crystallised if its cations' strongest Bragg peak is over half a perfect crystal's. Glassy ones have 0.15 to 0.4 of it, and some lie between.", "The hybrid's gaps of these glasses can miss those of real films by about 2 eV either way. Silica's is 9.9 eV against a measured 8.9 (Afanas'ev and Stesmans, 2000), and MgO's barriers on GaN are 2.3 eV for holes and 0.1 for electrons, against a measured 1.2 and 2.8 (Supardan and colleagues, 2019)."], "quench_ps": 13.8, "partly_crystallised": true, "density_g_cm3": 5.536, "optical_permittivity_zz": 3.864, "gap_ev": {"r2scan": 4.423, "hse06": 5.398, "dielectric_dependent_pbe0": 6.21, "dielectric_dependent_pbe0_with_vibrations": 5.96}, "cations": {"Hf": {"anions_around": 6.0, "median_bond_angstrom": 2.082}, "Y": {"anions_around": 6.361, "median_bond_angstrom": 2.296}}, "largest_force_left_ev_angstrom": 0.014, "structure_from_learned_potential": {"lattice_angstrom": [[11.413, 0.0, 0.0], [0.0, 11.413, 0.0], [0.0, 0.0, 11.413]], "sites_fractional": [["O", 0.9833, 0.1515, 0.2833], ["Y", 0.8042, 0.4667, 0.5587], ["Y", 0.812, 0.2532, 0.869], ["O", 0.6064, 0.4964, 0.3488], ["Y", 0.1193, 0.0181, 0.237], ["O", 0.9787, 0.1198, 0.5632], ["O", 0.46, 0.0469, 0.6566], ["Y", 0.8127, 0.0653, 0.1524], ["O", 0.1311, 0.42, 0.7868], ["O", 0.8758, 0.3825, 0.7155], ["Y", 0.4647, 0.5099, 0.1827], ["O", 0.5921, 0.8061, 0.5465], ["O", 0.7284, 0.1111, 0.7575], ["O", 0.1101, 0.6883, 0.2225], ["Y", 0.8548, 0.1851, 0.4364], ["Y", 0.6, 0.1668, 0.6043], ["O", 0.3629, 0.3462, 0.0336], ["O", 0.4924, 0.181, 0.4331], ["Y", 0.2494, 0.7695, 0.3819], ["O", 0.8747, 0.4665, 0.9658], ["O", 0.2295, 0.028, 0.8598], ["Y", 0.8914, 0.0024, 0.7034], ["O", 0.2599, 0.8131, 0.9813], ["Y", 0.9432, 0.7964, 0.2855], ["O", 0.5712, 0.9351, 0.3159], ["O", 0.1646, 0.5783, 0.023], ["O", 0.2174, 0.1815, 0.6188], ["O", 0.3942, 0.3698, 0.308], ["O", 0.7043, 0.3066, 0.5012], ["O", 0.0663, 0.9011, 0.6515], ["Y", 0.3442, 0.9923, 0.0286], ["Y", 0.5401, 0.4575, 0.7356], ["Y", 0.5376, 0.239, 0.0234], ["O", 0.8604, 0.6219, 0.6691], ["O", 0.6868, 0.7375, 0.3424], ["O", 0.9023, 0.4645, 0.2236], ["O", 0.7357, 0.9107, 0.0579], ["Y", 0.1441, 0.8252, 0.8191], ["O", 0.9769, 0.1736, 0.7962], ["Y", 0.0518, 0.2927, 0.6488], ["Y", 0.2447, 0.5862, 0.6328], ["O", 0.3117, 0.77, 0.7448], ["O", 0.9896, 0.9407, 0.8798], ["O", 0.371, 0.6853, 0.5196], ["O", 0.3135, 0.9281, 0.4756], ["Y", 0.3497, 0.1463, 0.7607], ["Hf", 0.7046, 0.9005, 0.4377], ["O", 0.622, 0.6258, 0.1279], ["Y", 0.6995, 0.7368, 0.7037], ["Y", 0.4248, 0.862, 0.6247], ["Y", 0.2784, 0.2647, 0.1902], ["O", 0.4361, 0.1331, 0.1642], ["Y", 0.9843, 0.7374, 0.5713], ["Y", 0.9704, 0.5378, 0.8038], ["O", 0.6285, 0.5594, 0.5993], ["Y", 0.1447, 0.0239, 0.5268], ["O", 0.0796, 0.893, 0.3854], ["O", 0.4651, 0.1002, 0.9105], ["Y", 0.6884, 0.5065, 0.9874], ["Y", 0.4428, 0.7222, 0.8839], ["O", 0.11, 0.3697, 0.2166], ["O", 0.1334, 0.6512, 0.478], ["O", 0.7026, 0.1396, 0.0046], ["O", 0.8244, 0.8529, 0.5733], ["Y", 0.7564, 0.5797, 0.2666], ["Y", 0.6293, 0.9803, 0.8935], ["O", 0.7764, 0.2356, 0.2581], ["O", 0.385, 0.6017, 0.0304], ["Hf", 0.2588, 0.7041, 0.115], ["O", 0.281, 0.8976, 0.2116], ["Y", 0.2703, 0.466, 0.9203], ["Y", 0.9912, 0.5774, 0.0871], ["Y", 0.0681, 0.0977, 0.9432], ["Hf", 0.9496, 0.2965, 0.1916], ["Y", 0.5997, 0.3049, 0.3276], ["Y", 0.5411, 0.6457, 0.4511], ["O", 0.6317, 0.3558, 0.8753], ["O", 0.8585, 0.7101, 0.1343], ["O", 0.4972, 0.8672, 0.0184], ["O", 0.9529, 0.365, 0.475], ["Y", 0.4117, 0.0336, 0.3341], ["O", 0.192, 0.1173, 0.0912], ["O", 0.9775, 0.6994, 0.9281], ["Y", 0.0655, 0.4942, 0.3834], ["O", 0.9045, 0.628, 0.406], ["O", 0.3722, 0.6689, 0.2584], ["O", 0.2397, 0.1432, 0.3556], ["O", 0.449, 0.2999, 0.6584], ["Hf", 0.8857, 0.8377, 0.9815], ["O", 0.7853, 0.8606, 0.8328], ["O", 0.6073, 0.3856, 0.1304], ["O", 0.5494, 0.8407, 0.7779], ["O", 0.195, 0.4213, 0.5228], ["Y", 0.6089, 0.8158, 0.1656], ["O", 0.9756, 0.9411, 0.1155], ["O", 0.7211, 0.0617, 0.5034], ["Y", 0.328, 0.2844, 0.4879], ["O", 0.6143, 0.6109, 0.8467], ["O", 0.3765, 0.5381, 0.7799], ["O", 0.8227, 0.9444, 0.3112], ["O", 0.0934, 0.6635, 0.7175], ["O", 0.9308, 0.2099, 0.0426]]}, "structure_after_r2scan": {"lattice_angstrom": [[11.395, -0.297, 0.04], [-0.297, 11.339, 0.316], [0.04, 0.316, 11.407]], "sites_fractional": [["O", 0.013, 0.2138, 0.2695], ["Y", 0.806, 0.4671, 0.5634], ["Y", 0.8151, 0.2465, 0.8693], ["O", 0.6152, 0.5042, 0.343], ["Y", 0.1008, 0.0494, 0.2561], ["O", 0.9868, 0.1201, 0.5449], ["O", 0.4636, 0.0449, 0.6664], ["Y", 0.8001, 0.071, 0.1451], ["O", 0.1303, 0.4178, 0.7743], ["O", 0.8805, 0.3757, 0.7221], ["Y", 0.4799, 0.5199, 0.1874], ["O", 0.5939, 0.806, 0.5441], ["O", 0.7183, 0.1168, 0.754], ["O", 0.173, 0.6557, 0.2376], ["Y", 0.8678, 0.1997, 0.4168], ["Y", 0.6019, 0.1754, 0.5994], ["O", 0.3555, 0.3231, 0.9966], ["O", 0.4963, 0.186, 0.4286], ["Y", 0.2536, 0.7701, 0.3958], ["O", 0.8773, 0.4152, 0.9894], ["O", 0.2224, 0.0252, 0.865], ["Y", 0.8743, 0.0097, 0.6799], ["O", 0.2229, 0.8183, 0.0115], ["Y", 0.9227, 0.8314, 0.2884], ["O", 0.583, 0.952, 0.3129], ["O", 0.1107, 0.6046, 0.9358], ["O", 0.221, 0.1787, 0.6195], ["O", 0.386, 0.3753, 0.2936], ["O", 0.7144, 0.3083, 0.4816], ["O", 0.0559, 0.9019, 0.6658], ["Y", 0.3306, 0.9986, 0.0317], ["Y", 0.5274, 0.4526, 0.745], ["Y", 0.5342, 0.2411, 0.0142], ["O", 0.8553, 0.6178, 0.6729], ["O", 0.7256, 0.7616, 0.3306], ["O", 0.9359, 0.4745, 0.23], ["O", 0.7253, 0.9012, 0.0579], ["Y", 0.1445, 0.8071, 0.8287], ["O", 0.9703, 0.1463, 0.7941], ["Y", 0.0525, 0.2869, 0.6498], ["Y", 0.2348, 0.5729, 0.6455], ["O", 0.3132, 0.765, 0.7573], ["O", 0.9965, 0.8818, 0.921], ["O", 0.3736, 0.6775, 0.5278], ["O", 0.3154, 0.9277, 0.486], ["Y", 0.3495, 0.1461, 0.7621], ["Hf", 0.7088, 0.9161, 0.4409], ["O", 0.6468, 0.6339, 0.1204], ["Y", 0.7037, 0.7288, 0.7119], ["Y", 0.4308, 0.8587, 0.6314], ["Y", 0.2771, 0.2687, 0.1695], ["O", 0.4276, 0.1399, 0.1613], ["Y", 0.9831, 0.7386, 0.5727], ["Y", 0.9654, 0.5318, 0.8149], ["O", 0.6254, 0.5517, 0.6028], ["Y", 0.1485, 0.0197, 0.5393], ["O", 0.0785, 0.8885, 0.3914], ["O", 0.4627, 0.0904, 0.9125], ["Y", 0.7042, 0.5089, 0.9818], ["Y", 0.4412, 0.7002, 0.8865], ["O", 0.1206, 0.3928, 0.1005], ["O", 0.1311, 0.6503, 0.4894], ["O", 0.6897, 0.1347, 0.9999], ["O", 0.8255, 0.8497, 0.5647], ["Y", 0.7803, 0.5862, 0.2661], ["Y", 0.6252, 0.9875, 0.8793], ["O", 0.7811, 0.2447, 0.2371], ["O", 0.3563, 0.5937, 0.0512], ["Hf", 0.3089, 0.7412, 0.1361], ["O", 0.3012, 0.8977, 0.2293], ["Y", 0.237, 0.4584, 0.9303], ["Y", 0.0454, 0.5972, 0.1059], ["Y", 0.0537, 0.0626, 0.9531], ["Hf", 0.9516, 0.3229, 0.1378], ["Y", 0.6102, 0.3085, 0.3162], ["Y", 0.5432, 0.6457, 0.4535], ["O", 0.638, 0.3566, 0.8719], ["O", 0.9008, 0.7132, 0.1424], ["O", 0.4572, 0.8341, 0.0434], ["O", 0.9563, 0.3671, 0.4911], ["Y", 0.4123, 0.0382, 0.3336], ["O", 0.1856, 0.1092, 0.0938], ["O", 0.8413, 0.6492, 0.9153], ["Y", 0.065, 0.5013, 0.3949], ["O", 0.9007, 0.6119, 0.4211], ["O", 0.4398, 0.6936, 0.2724], ["O", 0.2449, 0.146, 0.3574], ["O", 0.4522, 0.2988, 0.6511], ["Hf", 0.8503, 0.8072, 0.9779], ["O", 0.7818, 0.877, 0.8215], ["O", 0.5989, 0.3892, 0.1243], ["O", 0.5504, 0.8315, 0.7853], ["O", 0.2005, 0.4194, 0.5189], ["Y", 0.5939, 0.8116, 0.1803], ["O", 0.9678, 0.9626, 0.1412], ["O", 0.7336, 0.0654, 0.5229], ["Y", 0.3298, 0.287, 0.4799], ["O", 0.5999, 0.6027, 0.8489], ["O", 0.3655, 0.5311, 0.7938], ["O", 0.8393, 0.9941, 0.3305], ["O", 0.0847, 0.6615, 0.715], ["O", 0.9259, 0.1845, 0.0321]]}, "run_times": ["r²SCAN and HSE06 on the channel's crystal in our DFT code (4 atoms): 11 s on 16 vCPUs (Intel Xeon).", "melt, quench and vibrations of the glass with PET-MAD, 6 runs (102 atoms): 1,525 to 1,653 s each on 4 vCPUs (AMD EPYC).", "r²SCAN relaxation of the glass in our DFT code, 6 runs (102 atoms): 103 to 610 s each on 16 vCPUs (AMD EPYC, Intel Xeon).", "levels of the glass in our DFT code, once with HSE06 and twice with dielectric-dependent PBE0, 6 runs (102 atoms): 237 to 523 s each on 16 vCPUs (AMD EPYC).", "melt and quench of the insulator on the channel with PET-MAD, 10 runs (279 atoms): 675 to 1,800 s each on 16 vCPUs (AMD EPYC, Intel Xeon).", "r²SCAN relaxation of the stack in our DFT code, 10 runs (369 atoms): 361 to 795 s each on 16 vCPUs (AMD EPYC, Intel Xeon)."]}